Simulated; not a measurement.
{"series": "Monolayers with Be as an interstitial", "what_changes": "the host", "about": "These values are gathered from the members' own records, and the series may have further members that aren't given here. A pair of members is compared in the methods that have both. The methods disagree on it if two put it in opposite orders, each by more than any stated margin, and it's otherwise too close to tell if one is within that margin. Signs are counted likewise. A percentage is null where the mean size is within the margin. Agreement between methods doesn't show that they're right.", "quantities": [{"quantity": "the neutral defect's formation energy, with every element from its own phase, in eV", "methods_and_checks": ["Plane-wave DFT, of single defects or pairs in free-standing monolayers, in cells of 72 to 252 sites at Γ, with no spin–orbit coupling. Each charge's lowest shape and spin was searched for, and charged cells are corrected to a lone defect. HSE06, r²SCAN+rVV10 and rev-vdW-DF2 are relaxed on their own lattices. The screened hybrid, whose exact exchange follows the sheet's screening, is a single point on HSE06's structure. X_Y is X on a site of Y, v a vacancy, ad an adatom and i an interstitial. The levels missed their lab check, by about 15% of the gap against 12 that were measured on substrates, and ordered those no better than chance. HSE06's type of doping was right in 24 of 26 cases. No formation energy was checked against a measurement."], "members": [{"member": "Be_i in MoS₂", "note": "At the charge 0 the same atoms were 0.4 eV lower as another defect, in HSE06, which isn't counted.", "HSE06": 2.64, "r²SCAN+rVV10": 2.62, "rev-vdW-DF2": 2.68}, {"member": "Be_i in WS₂", "note": "At the charge 0 the same atoms were 0.7 eV lower as another defect, in HSE06, which isn't counted.", "HSE06": 3.53, "r²SCAN+rVV10": 3.45, "rev-vdW-DF2": 3.4}, {"member": "Be_i in WSe₂", "HSE06": 2.82, "r²SCAN+rVV10": 2.89, "rev-vdW-DF2": 2.76}, {"member": "Be_i in MoSe₂", "HSE06": 2.29, "r²SCAN+rVV10": 2.36, "rev-vdW-DF2": 2.44}, {"member": "Be_i in MoTe₂", "HSE06": 0.9, "r²SCAN+rVV10": 1.08, "rev-vdW-DF2": 1.06}], "agreement": {"margin": 0.1, "all methods": {"on_each_member's_sign": {"agree": 5, "disagree": 0}, "on_each_pair's_order": {"agree": 9, "disagree": 0, "too_close_to_tell": 1}}, "r²SCAN+rVV10 against HSE06": {"on_each_member's_sign": {"agree": 5, "disagree": 0}, "on_each_pair's_order": {"agree": 10, "disagree": 0}, "mean_difference": 0.044, "mean_absolute_difference_as_percent_of_the_mean_size": 3.4, "mean_absolute_difference_in_changes_between_members_as_percent_of_their_mean_size": 10.5}, "rev-vdW-DF2 against HSE06": {"on_each_member's_sign": {"agree": 5, "disagree": 0}, "on_each_pair's_order": {"agree": 9, "disagree": 0, "too_close_to_tell": 1}, "mean_difference": 0.032, "mean_absolute_difference_as_percent_of_the_mean_size": 4.4, "mean_absolute_difference_in_changes_between_members_as_percent_of_their_mean_size": 13.6}}}, {"quantity": "the (+1/0) level, in eV above the middle of each method's own gap"}, {"quantity": "the (0/-1) level, in eV above the middle of each method's own gap"}]}